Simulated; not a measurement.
{"formula": "Ta5Au", "space_group": "Cmmm", "property": "optical response and colour of a metal", "method": {"name": "r²SCAN", "program": "dft", "known_error": "In our tests on 21 metals, its reflectance near 633 nm missed the measured one by 4 percentage points in the median, but by 19 to 28 in copper, TiN and AuAl₂, and in an earlier test by 38 in VN."}, "notes": ["The spectrum is that of independent particles, without local fields or spin–orbit coupling. The free electrons' damping isn't calculated, but taken as 0.1 eV. The transitions between bands are smeared by 0.1 eV, and their lifetimes, which would smooth peaks and dips, are left out.", "A reflectance is a flat surface's at normal incidence, and the colour is that of its mirror reflection in daylight. They and ε are means over polarisations. The film is free-standing and has that mean ε, and the sunlight is AM1.5G. The sphere is far smaller than the wavelength, and a value for a range is a mean over photon energy.", "The lowest plasmon is taken as the first energy at which ε₁ rises through zero with an ε₂ under 2, or under 5 if that zero is sharp. The strongest peak of energy loss can lie far higher. Over 8 eV ε₁ often grazes zero, so the plasmon can be many eV wide, and another zero could have counted. Its energy hasn't been tested against measurement."], "structure": {"cell": {"a": 3.441, "b": 13.444, "c": 4.611}, "sites": [["Ta", "2a", 0, 0, 0], ["Ta", "4i", 0, 0.3339, 0], ["Ta", "4j", 0, 0.1669, 0.5], ["Au", "2c", 0.5, 0, 0.5]], "relaxed_in": "r²SCAN", "starting_structure": "a calculated one from the Alexandria database"}, "values": {"unscreened_plasma_energy_of_free_electrons_eV": 4.85, "least_unscreened_plasma_energy_over_polarisations_eV": 4.38, "polarisation_of_plasmon_and_onset": "along a", "lowest_plasmon_eV": 21.18, "interband_onset_eV": null, "reflectance_percent": {"450 nm": 52, "550 nm": 57, "633 nm": 60, "650 nm": 61}, "permittivity_at_633_nm": {"ε1": -5.2, "ε2": 22}, "interband_ε2": {"0.5 eV": 93, "0.75 eV": 63, "1 eV": 45, "1.25 eV": 39, "1.5 eV": 32, "2 eV": 22, "3 eV": 15, "5 eV": 12}, "plasmonic_quality_−ε1/ε2_at_633_nm": 0.23, "colour_CIELAB": {"L*": 80, "a*": 1, "b*": 4, "C*": 4}, "sunlight_absorbed_by_an_opaque_piece_percent": 36, "daylight_through_a_10_nm_film_percent": 22, "width_of_hyperbolic_range_eV": 0.0, "absorption_of_a_small_sphere_in_water_um2_per_um3": {"400 to 700 nm": 14, "700 to 1350 nm": 4.0}, "mean_interband_ε2_from_800_to_2500_nm": 50}, "ground_state": {"method": "r²SCAN", "program": "dft", "energy_above_hull_meV_per_atom": 58, "magnetic_order": "none"}, "notes_on_the_results": {"notes": ["The free electrons' plasma energy is 4.85 eV (5.4 along a, 4.4 along b and 4.8 along c). The plasmon is given for light polarised along a, where the crystal conducts best. That polarisation's ε₁ first rises through zero at 2.92 eV, but with an ε₂ of 15 that is too damped to count as a plasmon. The lowest zero that is sharp, or has little loss, is the plasmon at 21.18 eV.", "For light polarised along a, the ε₂ of the transitions between bands is already over 1 at 0.3 eV, the lowest energy that is looked at, so no onset is given. A clear window, in which it stays under 1 just above the plasmon, is looked for only where the plasmon lies under 5 eV.", "At 633 nm, depending on the polarisation, it reflects 62% along a, 63% along b and 57% along c, a contrast of 6 points.", "The absorption of a small sphere of it in water has no strong, clear peak between 0.5 and 5 eV, but rises to 39 μm² per μm³ by 5 eV. The sphere's plasmon needs ε₁ near −3.5 and a small ε₂.", "From 4.16 eV to 4.79 eV, ε₁ is negative for one polarisation and positive for another, and that is the widest of several such stretches. But to count as hyperbolic it has to be larger in size than ε₂ in both, and no such range is 0.05 eV wide. Within that stretch it comes nearest at 4.62 eV, where ε is 1.4 + 12i along a, −1.3 + 11i along b and 0.70 + 13i along c."]}, "run_times": {"this_property": ["r²SCAN single point with independent-particle optics (6 atoms, 560 k-points, 280-point k-mesh for the optics, 101 bands, k·p interpolation between the k-points): 60 s on 4 vCPUs (Intel Xeon)."]}}